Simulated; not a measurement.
{"formula": "AgVS2", "space_group": "P-6m2", "property": "magnetic ground state among collinear orders", "method": {"name": "r²SCAN", "program": "dft", "known_error": "On insulators without a U in our tests, it told rightly whether a magnet has a net moment or is an antiferromagnet in 124 of 135, missed measured ordered moments by 0.4 μB on average, and gave an order to 9 of 22 that really have none. Its competing phases and elements may have used one too. Put on one zero, their energies agreed within 0.13 meV per atom in nine of ten, but about one magnetic run in fifty ended in another state."}, "notes": ["The moments are spins alone, and a site's is that within a sphere whose radius is about 0.4 of its atom's shortest bond."], "caution": "Some of these results are doubtful; see the notes after them.", "structure": {"cell": {"a": 3.246, "c": 7.658}, "sites": [["Ag", "1a", 0, 0, 0], ["V", "1d", "1/3", "2/3", 0.5], ["S", "2g", 0, 0, 0.3129]], "relaxed_in": "r²SCAN", "starting_structure": "a calculated one from the Alexandria database"}, "values": {"magnetic_order": "antiferromagnetic", "kind_of_order_is_decided_in_this_method": true, "net_moment_μB_per_formula_unit": 0.0, "site_moments_μB": {"V": [0.85, -0.85], "S": [0.03, -0.03]}, "list_of_orders": [{"order": "the ground state's order (spins opposed in 2/3 of the V–V pairs at 3.21 Å and all at 7.67 Å)", "energy_meV_per_magnetic_atom": -17.3}, {"order": "spins opposed in 2/3 of the V–V pairs at 3.21 Å and half at 7.67 Å (0.6 μB on V)", "energy_meV_per_magnetic_atom": -13.9}, {"order": "spins opposed in 2/3 of the V–V pairs at 3.21 Å and none at 7.67 Å (0.6 μB on V)", "energy_meV_per_magnetic_atom": -10.9}, {"order": "no moments", "energy_meV_per_magnetic_atom": 0}]}, "ground_state": {"method": "r²SCAN", "program": "dft", "energy_above_hull_meV_per_atom": 6}, "notes_on_the_results": {"notes": ["By their coarse meshes of k-points, the list's energies can be several meV off.", "Spins are opposed in 2/3 of the V–V pairs at 3.25 Å. The spins form alternating (101) layers, 2.6 Å apart.", "This is the lowest state found from eight collinear starts. The list's distances and energies, per V, are from rougher runs with fewer k-points, on the structure relaxed from parallel spins. With the two compared states relaxed and with the full k-points, this state lies 26 meV per V below the state without moments.", "By our own fit to the orders' energies, the couplings compete. So a non-collinear order, which this search leaves out, may be lower.", "In its magnetic order, a distortion strains the crystal by up to 0.4% and shifts atoms by up to 0.02 Å, which is averaged out in the structure that is given.", "Calculated moments can open a gap as narrow as this crystal's in one that is really a metal, as r²SCAN's do in TaSe₂, though a real gap may also be wider."]}}